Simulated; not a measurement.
{"formula": "BaNiPuO6", "space_group": "C2/c", "property": "magnetic ordering temperature, exchange couplings and magnons", "method": {"name": "r²SCAN linear response, with a classical Monte Carlo", "program": "The DFT code and UppASD 6.0.2", "known_error": "On insulators it came within a fifth of the measured ordering temperature for 10 of 16 in our first test, but within a quarter for only 3 of 11 in a second, where it gave 0.5 to 5 times the measured one."}, "notes": ["The spins are turned slightly, with all the electrons free to relax, and the energy is mapped on E = −Σ J e·e over pairs of unit vectors, so a positive J favours parallel spins.", "The response is on a k-mesh of 40 points, with 372 empty bands and a smearing of 0.05 eV.", "The response leaves out the U with which the crystal was relaxed.", "The Curie–Weiss temperature is much rougher than an ordering temperature, and can have the wrong sign where couplings compete.", "With the same couplings, quantum spins S would have mean-field and Curie–Weiss temperatures (S + 1)/S times as large as these classical ones.", "For Cr, Mn, Fe and Ni, r²SCAN's couplings are about 1.1 to 1.7 times too strong (judging by Alaei et al., arXiv:2504.15764). Classical spins order too low, which partly hides that in the temperature.", "An element's sites are numbered as they come in the structure.", "The remaining notes are on the crystal's structure and ground state.", "In our tests on oxides, the gap in r²SCAN with a U missed measured ones by 0.5 eV on average, and was about as often too wide as too narrow.", "r²SCAN+U can choose the wrong magnetic order, or give one to a crystal that really has none."], "caution": "Some of these results are doubtful; see the notes after them.", "values": {"neel_temperature_K": null}, "structure": {"cell": {"a": 5.34, "b": 8.838, "c": 11.793, "beta": 91.97}, "sites": [["Ba", "4a", 0, 0, 0], ["Ni", "4e", 0, 0.3204, 0.25], ["Pu", "4e", 0, 0.6556, 0.25], ["O", "8f", 0.1232, 0.4805, 0.3445], ["O", "8f", 0.1704, 0.1997, 0.8495], ["O", "8f", 0.1747, 0.1753, 0.339]], "relaxed_in": "r²SCAN+U (U = 2.4 eV on Ni and 1 eV on Pu)", "starting_structure": "a calculated one from the Alexandria database"}, "ground_state": {"method": "r²SCAN+U", "program": "dft", "energy_above_hull_meV_per_atom": 136, "magnetic_order": "antiferromagnetic"}, "notes_on_the_results": {"notes": ["Because of the f moments of Pu, none of the figures below is given as a value.", "In this calculation it is an insulator. Its spins are Ni 0.97 and Pu 1.01 μB, with what they induce around them. The moment on O2 (0.16 μB) counts as induced, and not as a spin. Spin–orbit coupling is left out, and the functional describes the f moments of Pu badly, so what follows may be far from the truth.", "The chief couplings in meV, each with the first atom's number of such neighbours and how their spins lie: Ni–Pu +0.30 (1 at 2.96 Å, parallel), −4.93 (2 at 3.04 Å, opposed), −0.02 (2 at 7.79 Å, parallel); Ni–Ni +0.12 (4 at 5.16 Å, opposed), −1.11 (2 at 5.34 Å, parallel).", "All of one atom's couplings add up to: Ni +7.41, Pu +10.3 meV. In such a sum each counts as positive where it favours this order. The model fades them out between 7 and 14 Å, and each sum is of the faded ones, though the chief couplings are given whole. In the model, parallel spins lie 9.7 meV per spin above this order, with the structure held.", "In the model this order is stable against every small turn, so no spiral, canting or other order lies lower.", "In a classical Monte Carlo (UppASD) it orders at 1.6 K, against 35 K in mean field. In two directions or three the order has next to no stiffness against a slow twist, since its couplings are weak there, or cancel. The Monte Carlo's figure then rests on what little holds the order together, and on the shape of the sample that was simulated, so it isn't given as a value. Whether and where the real crystal orders would also depend on quantum fluctuations and on the anisotropy, which is left out. The Curie–Weiss temperature is −41 K for these classical spins.", "Magnons, by UppASD's linear spin-wave theory without anisotropy: their band is 21 meV wide, and long waves travel at 5.9 km/s in the fastest direction and 0.44 in the slowest.", "In our tests this response put near neighbours' couplings up to about 4 meV too far in favour of the order that it started from. With couplings as weak as these, that can decide whether the order is stable, and raise its temperature and its magnons' energies and speeds.", "The remaining notes are on the crystal's structure and ground state.", "The crystal's relaxation began in space group P-31c with 18 atoms in the primitive cell, and didn't keep that symmetry.", "The ground state's moments on plutonium are the spins alone, without the orbital moments that spin–orbit coupling brings. The real moments on plutonium, and their order, may be quite different, or they may vanish.", "Against the structure on which the magnetic orders were first compared, the lowest one's relaxation strains the crystal by up to 3.3% and shifts atoms by up to 0.17 Å."]}, "run_times": {"this_property": ["r²SCAN single point (36 atoms, 30 k-points, spin-polarised, light settings): 49 s on 16 vCPUs (Intel Xeon).", "r²SCAN single point with exchange couplings (36 atoms, 40 k-points, spin-polarised): 40 min on 32 vCPUs (Intel Xeon).", "UppASD, classical Heisenberg Monte Carlo temperature scan with the model's ground state and spin waves (8 spins and 640 couplings per cell, supercells of some thousands of spins): 27 s on 16 vCPUs (AMD EPYC).", "Together these used 22 vCPU-hours."]}}